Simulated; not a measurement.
{"formula": "Ba2LaNbO6", "space_group": "C2/m", "property": "point defect", "of": {"defect": "Mg on La's site"}, "method": {"name": "HSE06 supercell at one k-point, with the atoms held where r²SCAN left them after a search in PBEsol, and corrected for its size", "program": "VASP 6.6.1, with our DFT code for the band gap and the permittivities, and pydefect 0.10.1 for the correction"}, "notes": ["Charges from +3 to −1 were calculated, in a supercell of 60 atoms whose images lie 10.5 Å apart. There, at one mean-value k-point, away from Γ, VASP relaxed 22 defect structures with PBEsol, and then, with r²SCAN, the best at each charge that the defect held. A relaxation stops, often at its first step in the second functional, once it is predicted to gain under 4 meV more in the first or 8 meV in the second, and that gain is counted. One that runs out of steps may have up to 50 meV left. The size correction (after Kumagai and Oba) uses a static permittivity of 35 to 61 by axis.", "Each charge's spin was chosen at a k-point that splits degenerate levels, and in PBEsol unless another came close there, so a higher one may be the true one. Only the nearest neighbours are listed, so longer bonds may be left out.", "The remaining notes are on the crystal's structure and ground state.", "In a wide-gap oxide of Ti, V, Nb, Ta, Mo or W, the gap in r²SCAN is typically 0 to 15% below the measured edge of absorption, by our tests."], "caution": "Some of these results are doubtful; see the notes after them.", "values": {"host_band_gap_eV": 4.58, "stable_charges": [3, 2, -1], "transition_levels": [{"charges": "+3/+2", "above_valence_band_eV": 0.37, "below_conduction_band_eV": 4.21}, {"charges": "+2/-1", "above_valence_band_eV": 1.22, "below_conduction_band_eV": 3.36}]}, "structure": {"cell": {"a": 10.529, "b": 6.092, "c": 6.171, "beta": 125.13}, "sites": [["Ba", "4i", 0.2478, 0, 0.7407], ["La", "2a", 0, 0, 0], ["Nb", "2d", 0, 0.5, 0.5], ["O", "4i", 0.2738, 0, 0.2012], ["O", "8j", 0.0402, 0.2687, 0.3152]], "relaxed_in": "r²SCAN", "starting_structure": "a measured one from the Crystallography Open Database"}, "ground_state": {"method": "r²SCAN", "program": "our DFT code", "energy_above_hull_meV_per_atom": 0, "magnetic_order": "none"}, "notes_on_the_results": {"notes": ["VASP then ran HSE06 on five of the defect's structures and on the perfect cell, with the atoms held. Those are the states that were stable in r²SCAN or might become so, and the hybrid hasn't tested any other charge. The valence-band top is the perfect cell's highest level, moved by r²SCAN's step from its k-point to the true top, and the gap of 4.6 eV is HSE06's by our DFT code.", "As the Fermi level rises through the gap, the defect's charge goes from +3 to +2, then −1. (+3/+2) lies 0.37 eV above the valence-band top and 4.21 eV below the conduction-band bottom. (+2/−1) lies 1.22 eV above the valence-band top and 3.36 eV below the conduction-band bottom. It takes more than one electron at once (negative U), and there the charge +1 lies 0.43 eV higher and 0 lies 0.30 eV higher.", "Counting from the valence-band top, the study from r²SCAN's energies, in the same gap, has (+3/+2) at 0.79 eV; (+2/−1) at 1.19 eV.", "At a charge of −1, it has 6 O at 2.23 Å, where La had 6 O at 2.39 Å. At a charge of +2, with one unpaired electron and 82% of the atoms' spin on two O, it has 5 O at 2.04 to 2.16 Å, where La had 6 O at 2.39 Å (of which 1 O is now 2.87 Å away), and lies 0.3 Å off the site, and one O atom has moved 0.9 Å off its site, and two O have formed a bond of 1.51 Å. At a charge of +3, with four unpaired electrons and 71% of the atoms' spin on four O, it has 6 O at 2.06 to 2.23 Å, where La had 6 O at 2.39 Å.", "At a charge of 0, HSE06 leaves a force of 1.1 eV/Å, net of any in the perfect cell, on an atom of a localised state that misses being stable by 0.30 eV, so that state might gain up to some tenths of an eV by relaxing.", "In the study in r²SCAN, the last hole at a charge of +3 is bound hardly more deeply, if at all, than one that traps itself in the perfect crystal, which gains 0.68 eV with its self-interaction avoided. So it may belong or pass to the host, and that charge may not be stable. In such a compound of Nb, HSE06's gap may be too wide as well as too narrow, and the levels' depths err with it."], "on_the_method": {"known_error": "Only two deep acceptors' levels were checked, which were 0.06 and 0.13 eV deeper than measured."}}, "run_times": {"this_property": ["Our DFT code, r²SCAN single point (10 atoms, 60 k-points): 10 s on 4 vCPUs (Intel Xeon).", "Our DFT code, HSE06 single point with band energies (10 atoms, 3×3×3 k-mesh, bands at 6 k-points): 24 s on 16 vCPUs (AMD EPYC).", "Our DFT code, r²SCAN single point with band energies (10 atoms, 5×5×5 k-mesh, bands at 4 k-points): 19 s on 4 vCPUs (Intel Xeon).", "Our DFT code, r²SCAN DFPT Γ-point phonons, permittivity and Born charges with their ground state (10 atoms, 60 k-points, further k-points of its own for the field's response): 18 s on 16 vCPUs (AMD EPYC).", "pydefect, finite-size charge corrections, 29 runs: 2 to 3 s each on 4 vCPUs, summing to 66 s.", "Its runs, timed or not, include those on the perfect crystal, and the semilocal search for the defect's structures."]}}